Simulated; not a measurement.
{"material": "amorphous SiO₂/largely crystalline HfO₂ with an oxide layer of 75% Zr and 25% Pb", "family": "dipole layers between amorphous silica and largely crystalline hafnia", "design": {"dopant": "Zr", "codopant": "Pb", "share": 25}, "added_cations_1e14_per_cm2": {"Pb": 1.81, "Zr": 5.44}, "method": "Learned potentials made this structure. NEP89 quenched the two films, and PET-MAD relaxed them, and then, with every mass set to 25 u, melted the middle of the stack at 5000 K, held it at 3200 K for 4.5 ps, cooled it to 1400 K in 9 ps and then to 100 K, and relaxed it. r²SCAN at 500 eV (PAW, Γ point, dipole correction) then relaxed it for up to 12 steps, towards 0.12 eV/Å. Atoms tagged 0 stayed where the potentials put them, and those tagged 2 moved as one body. The undoped stacks' and crystalline oxides' values were calculated beforehand in the DFT code, with the same PAW files. A threshold shift is the vacuum step of a blank, which is the same stack with a layer of HfO₂, less this stack's.", "check_against_measurements": "This method missed its check: for six elements, differences between mean shifts were 0.32 V off, where 0.25 was allowed and predicting no change gives 0.44. That supports a large change's direction, and not its size. The other quantities are unchecked. No measured shift was compared for Pb. No measured shift was compared for Zr.", "limits": "There is no silicon channel, gate metal or fixed charge, and the layer was put at the interface by hand. The potentials have no explicit long-range electrostatics. PET-MAD's energies favour large dipoles more than r²SCAN's do, so it probably exaggerates differences between layers. The slab's free faces can set its gap. The melt's height is fixed by an assumed volume for each oxide, which the added thickness mostly repeats.", "note": "This is one small glass. Its step scatters from glass to glass by 0.6 to 1.2 V, depending on the layer, so only the mean of many is a prediction. A state's shares are as the DFT code divides it among the atoms, and another division would give other shares.", "zero_of_the_shifts": "The blank only adds HfO₂ to HfO₂, which should shift nothing, yet its vacuum step lies 0.26 ± 0.05 V from that of the stack with no layer, for an unknown cause. So the zero of these shifts is unsure by about that much, and those from the blank were mostly more negative than the measured ones. This layer's mean shift is negative from the blank and positive from the stack with no layer, so the calculation doesn't show which way it moves a threshold.", "threshold_shift_of_all_cells_V": {"mean": -0.246, "standard_error": 0.059, "cells": 128, "mean_from_the_stack_with_no_layer": 0.019}, "r2SCAN": {"vacuum_step_hafnia_less_silica_eV": 0.424, "slab_gap_eV": 4.181, "highest_filled_state_shares": {"Si": 0.0, "O": 0.95, "Hf": 0.05, "Zr": 0.0, "Pb": 0.0}, "lowest_empty_state_shares": {"Si": 0.0, "O": 0.34, "Hf": 0.16, "Zr": 0.48, "Pb": 0.01}, "threshold_shift_V": -0.821, "largest_force_left_eV_per_angstrom": 0.186, "dopants": {"Pb": {"effective_coordination_number": 4.41, "oxygen_bond_angstrom": 2.443, "share_of_its_oxygens_on_Si": 0.55, "share_of_its_oxygens_on_Hf": 0.55}, "Zr": {"effective_coordination_number": 5.19, "oxygen_bond_angstrom": 2.07, "share_of_its_oxygens_on_Si": 0.35, "share_of_its_oxygens_on_Hf": 0.62}}, "Si_O_Si_bridges": 41, "oxygens_on_one_Si": 14, "O_O_bonds": 0}, "structure_from_the_learned_potentials": {"cell_angstrom": [10.5, 10.5, 30.0], "elements": "Si O O Si Si Si Si O O Si Si O Si O O O O O O Si O O Si O O O O Si O Si O Si O O O O O O Si O O O Si O Si O Si Si O Si O Si Si O O Si O O O O O O O Si O Si O O O O O O O O O O Hf O O O O O O Hf Hf O Hf Hf Hf Hf O Hf O O Hf Hf Hf O O O O O O Hf Hf O O O O O O O Hf O O Hf O O O O O Hf O Hf O O O O O O O Hf O Hf O Hf Hf O O O Hf O Hf Hf O O O Zr O Zr Zr O O O O O Pb O O Zr O Zr Pb O O Zr", "tags": "1110011111001010100011011001101010001010101110000111001010011011011101011112112112111111121112112111212211211121221112212111221212211211211122111111111111111111111111", "positions_angstrom": [[8.855, 4.474, 11.525], [4.473, 4.504, 10.376], [4.302, 7.087, 10.717], [3.596, 3.694, 6.451], [5.059, 10.08, 8.271], [7.864, 8.55, 15.021], [4.877, 9.021, 15.503], [9.548, 10.412, 12.351], [7.942, 3.97, 17.7], [9.984, 10.461, 13.931], [6.963, 6.134, 8.038], [6.933, 4.547, 8.329], [10.078, 9.564, 11.02], [4.485, 0.013, 5.06], [4.854, 7.448, 15.859], [4.47, 0.942, 7.575], [2.104, 5.753, 10.539], [0.477, 1.61, 7.718], [4.698, 9.013, 7.123], [1.615, 8.083, 6.91], [4.14, 9.35, 14.098], [10.38, 5.996, 9.118], [4.222, 6.594, 6.404], [3.012, 5.087, 15.013], [7.906, 3.646, 10.547], [10.227, 4.294, 7.06], [6.672, 10.283, 8.437], [5.588, 7.935, 10.233], [3.878, 2.512, 12.643], [5.058, 1.201, 6.057], [7.963, 7.525, 16.24], [3.952, 9.093, 5.659], [10.017, 10.381, 9.595], [4.401, 7.62, 5.123], [2.312, 8.982, 5.7], [0.42, 6.954, 6.837], [9.086, 9.596, 14.967], [8.428, 6.353, 7.336], [4.3, 3.177, 9.474], [5.656, 6.439, 7.146], [1.06, 9.03, 11.368], [4.059, 3.789, 7.998], [2.838, 1.748, 11.666], [3.22, 2.153, 10.118], [7.16, 3.22, 9.209], [4.502, 2.638, 5.607], [7.608, 0.792, 7.538], [0.862, 3.185, 7.535], [8.03, 2.126, 8.41], [7.954, 7.55, 11.967], [9.847, 1.463, 14.478], [0.853, 4.982, 9.91], [9.959, 5.845, 7.576], [2.048, 3.235, 6.435], [9.051, 8.288, 11.043], [10.395, 0.1, 7.972], [6.657, 7.125, 9.299], [1.39, 3.783, 8.962], [3.802, 5.15, 5.802], [4.832, 9.292, 9.682], [3.277, 0.19, 11.917], [8.996, 0.065, 7.109], [7.852, 5.335, 15.083], [3.633, 5.671, 11.037], [0.916, 9.347, 7.711], [2.382, 5.736, 13.654], [5.762, 2.478, 9.55], [8.204, 5.941, 11.788], [6.688, 1.162, 6.222], [1.025, 9.992, 14.084], [2.917, 7.122, 7.318], [1.036, 4.912, 13.418], [1.176, 0.695, 20.75], [1.42, 3.779, 20.344], [0.294, 0.842, 17.126], [6.856, 0.352, 24.94], [6.152, 0.92, 16.891], [6.832, 2.071, 20.285], [8.786, 6.129, 23.299], [3.936, 0.087, 20.925], [2.974, 3.894, 17.726], [10.05, 4.088, 22.558], [2.07, 9.036, 19.345], [8.054, 3.733, 19.687], [2.734, 7.207, 19.8], [4.49, 7.957, 19.022], [0.548, 10.333, 18.916], [5.893, 6.788, 20.022], [0.28, 2.418, 21.443], [5.384, 5.929, 23.809], [9.364, 7.719, 21.15], [5.679, 2.412, 22.002], [10.169, 8.684, 18.239], [3.696, 9.52, 23.767], [3.953, 10.006, 19.06], [10.418, 5.986, 21.941], [7.722, 7.707, 22.593], [4.134, 2.755, 20.674], [10.085, 5.768, 17.732], [2.338, 6.416, 17.816], [6.768, 4.93, 24.783], [4.973, 1.602, 15.129], [0.488, 7.63, 23.063], [5.616, 9.971, 23.749], [9.424, 7.12, 19.102], [6.856, 8.524, 20.78], [7.53, 2.795, 22.85], [6.255, 6.327, 22.0], [5.433, 4.603, 15.859], [3.667, 7.692, 21.474], [2.108, 2.592, 22.684], [0.814, 6.466, 19.972], [2.86, 0.664, 22.512], [6.182, 8.0, 23.919], [6.492, 9.473, 15.241], [7.344, 0.077, 20.109], [2.582, 0.803, 18.296], [6.501, 0.384, 22.132], [4.742, 4.216, 22.786], [6.235, 4.576, 20.127], [3.63, 6.66, 24.311], [2.973, 4.169, 21.772], [9.086, 5.275, 20.348], [0.566, 2.978, 13.767], [8.665, 9.386, 23.211], [10.009, 0.92, 22.655], [5.277, 5.611, 18.098], [9.021, 2.516, 24.889], [9.326, 10.167, 20.216], [1.957, 5.755, 22.277], [4.576, 1.406, 23.336], [1.211, 4.826, 18.612], [7.992, 0.987, 17.964], [8.298, 1.045, 23.77], [9.82, 3.708, 15.375], [10.29, 9.482, 22.016], [8.422, 4.172, 23.984], [9.535, 2.439, 19.902], [6.161, 3.472, 13.394], [5.952, 10.288, 18.736], [2.58, 7.788, 23.067], [1.575, 9.719, 22.816], [7.816, 3.51, 14.413], [4.703, 3.747, 19.043], [7.963, 7.829, 13.563], [1.333, 2.077, 12.123], [10.378, 4.43, 11.031], [7.029, 5.682, 16.89], [7.524, 2.013, 15.698], [2.312, 9.15, 12.926], [4.47, 3.383, 14.425], [0.48, 3.245, 17.627], [5.166, 2.28, 17.811], [7.443, 6.762, 18.711], [4.49, 9.968, 16.745], [2.145, 2.533, 14.983], [5.401, 0.606, 13.019], [2.146, 7.302, 13.719], [3.61, 5.391, 12.634], [9.25, 2.161, 16.886], [6.49, 8.172, 11.56], [3.876, 5.906, 16.647], [10.061, 6.072, 15.473], [3.608, 5.32, 20.058], [9.06, 3.564, 12.848], [2.023, 2.14, 16.962]]}, "structure_after_r2SCAN": {"cell_angstrom": [10.5, 10.5, 30.0], "elements": "Si O O Si Si Si Si O O Si Si O Si O O O O O O Si O O Si O O O O Si O Si O Si O O O O O O Si O O O Si O Si O Si Si O Si O Si Si O O Si O O O O O O O Si O Si O O O O O O O O O O Hf O O O O O O Hf Hf O Hf Hf Hf Hf O Hf O O Hf Hf Hf O O O O O O Hf Hf O O O O O O O Hf O O Hf O O O O O Hf O Hf O O O O O O O Hf O Hf O Hf Hf O O O Hf O Hf Hf O O O Zr O Zr Zr O O O O O Pb O O Zr O Zr Pb O O Zr", "tags": "1110011111001010100011011001101010001010101110000111001010011011011101011112112112111111121112112111212211211121221112212111221212211211211122111111111111111111111111", "positions_angstrom": [[8.916, 4.591, 11.567], [4.575, 4.691, 10.348], [4.368, 7.201, 10.856], [3.596, 3.694, 6.451], [5.059, 10.08, 8.271], [7.816, 8.648, 14.872], [4.864, 9.356, 15.617], [9.418, 10.496, 12.219], [7.864, 4.428, 18.205], [9.796, 10.726, 13.79], [6.963, 6.134, 8.038], [6.933, 4.547, 8.329], [10.106, 9.642, 10.997], [4.485, 0.013, 5.06], [4.55, 7.84, 16.037], [4.47, 0.942, 7.575], [2.171, 5.806, 10.452], [0.477, 1.61, 7.718], [4.698, 9.013, 7.123], [1.615, 8.083, 6.91], [3.922, 9.869, 14.392], [10.39, 5.984, 9.11], [4.222, 6.594, 6.404], [3.056, 5.425, 15.11], [8.039, 3.633, 10.589], [10.227, 4.294, 7.06], [6.672, 10.283, 8.437], [5.628, 8.003, 10.253], [4.021, 2.7, 12.86], [5.058, 1.201, 6.057], [7.892, 7.69, 16.163], [3.952, 9.093, 5.659], [10.014, 10.418, 9.564], [4.401, 7.62, 5.123], [2.312, 8.982, 5.7], [0.42, 6.954, 6.837], [8.91, 9.838, 14.819], [8.428, 6.353, 7.336], [4.365, 3.318, 9.519], [5.656, 6.439, 7.146], [1.116, 9.293, 11.422], [4.059, 3.789, 7.998], [2.972, 1.974, 11.842], [3.286, 2.4, 10.288], [7.23, 3.248, 9.255], [4.502, 2.638, 5.607], [7.608, 0.792, 7.538], [0.862, 3.185, 7.535], [8.03, 2.126, 8.41], [8.045, 7.612, 11.891], [9.526, 1.788, 14.077], [0.894, 5.001, 9.911], [9.959, 5.845, 7.576], [2.048, 3.235, 6.435], [9.21, 8.279, 10.999], [10.395, 0.1, 7.972], [6.629, 7.143, 9.284], [1.39, 3.783, 8.962], [3.802, 5.15, 5.802], [4.816, 9.319, 9.678], [3.364, 0.395, 12.003], [8.996, 0.065, 7.109], [8.035, 5.199, 15.583], [3.662, 5.785, 11.064], [0.916, 9.347, 7.711], [2.41, 5.97, 13.716], [5.802, 2.57, 9.614], [8.163, 6.023, 11.59], [6.688, 1.162, 6.222], [0.858, 10.382, 14.068], [2.917, 7.122, 7.318], [1.06, 5.113, 13.573], [1.138, 1.274, 21.054], [1.263, 4.287, 20.736], [0.176, 1.36, 17.557], [6.738, 0.856, 25.295], [6.128, 1.409, 17.311], [6.782, 2.614, 20.726], [8.668, 6.632, 23.655], [3.832, 0.576, 21.315], [2.925, 4.351, 17.928], [9.932, 4.592, 22.914], [1.957, 9.569, 19.679], [7.897, 4.298, 20.188], [2.646, 7.731, 20.062], [4.435, 8.496, 19.392], [0.399, 10.816, 19.295], [5.892, 7.359, 20.279], [0.155, 2.909, 21.771], [5.266, 6.432, 24.165], [9.274, 8.231, 21.5], [5.543, 2.923, 22.377], [10.011, 9.199, 18.614], [3.579, 10.024, 24.123], [3.833, 10.543, 19.47], [10.318, 6.496, 22.305], [7.605, 8.21, 22.949], [4.052, 3.284, 21.001], [10.063, 6.236, 18.09], [2.302, 6.916, 18.078], [6.65, 5.434, 25.139], [5.1, 2.018, 15.49], [0.37, 8.133, 23.419], [5.498, 10.475, 24.105], [9.342, 7.579, 19.431], [6.824, 9.035, 21.06], [7.412, 3.299, 23.206], [6.13, 6.879, 22.316], [5.418, 5.075, 16.036], [3.488, 8.161, 21.792], [1.99, 3.095, 23.04], [0.727, 6.978, 20.309], [2.742, 1.167, 22.868], [6.064, 8.503, 24.275], [6.369, 9.409, 14.898], [7.272, 0.613, 20.474], [2.669, 1.316, 18.433], [6.384, 0.888, 22.488], [4.624, 4.719, 23.142], [6.072, 5.163, 20.437], [3.512, 7.164, 24.667], [2.844, 4.67, 22.113], [8.925, 5.847, 20.771], [0.656, 3.175, 13.932], [8.547, 9.89, 23.566], [9.891, 1.424, 23.01], [5.178, 6.076, 18.312], [8.903, 3.019, 25.244], [9.277, 10.704, 20.64], [1.839, 6.258, 22.633], [4.459, 1.91, 23.692], [1.237, 5.326, 18.988], [7.933, 1.334, 18.524], [8.18, 1.548, 24.126], [10.056, 3.665, 15.693], [10.168, 9.954, 22.413], [8.304, 4.675, 24.34], [9.438, 2.983, 20.102], [6.363, 3.618, 13.741], [5.766, 10.933, 19.199], [2.462, 8.291, 23.423], [1.457, 10.222, 23.171], [8.084, 3.44, 14.649], [4.578, 4.283, 19.337], [8.109, 7.799, 13.503], [1.474, 2.309, 12.308], [10.454, 4.51, 11.087], [6.966, 6.012, 17.095], [7.711, 2.244, 16.223], [2.264, 9.486, 13.056], [4.612, 3.706, 14.655], [0.461, 3.775, 18.046], [5.302, 2.92, 18.138], [7.383, 7.254, 18.898], [4.884, 10.298, 16.919], [2.197, 2.792, 15.196], [5.46, 0.864, 13.258], [2.199, 7.55, 13.636], [3.56, 5.483, 12.653], [9.14, 2.738, 17.671], [6.618, 8.326, 11.495], [3.746, 6.253, 16.846], [10.091, 6.156, 15.777], [3.294, 5.746, 20.268], [9.148, 4.034, 13.048], [1.866, 2.614, 17.177]]}, "run_times": ["melt and quench of 2 cells with the learned potential PET-MAD, 64 runs (166 atoms): 2,293 to 5,320 s each on 4 vCPUs (AMD EPYC, Intel Xeon).", "r²SCAN relaxation, 128 runs (166 atoms): 128 to 1,080 s each on 16 vCPUs (AMD EPYC, Intel Xeon).", "HSE06 single point, 4 runs (166 atoms): 468 to 737 s each on 16 vCPUs (AMD EPYC, Intel Xeon)."]}